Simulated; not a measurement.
{"formula": "Y4GeSeS2", "space_group": "P2/m", "property": "Bader charges", "method": {"name": "r²SCAN, with Bader's analysis of the density", "program": "our DFT code", "known_error": "In our tests on over 100 crystals, our DFT code's and VASP's mean charges of an element differed by 0.01 e in the median, and by about 0.3 e at most, in perchlorates, where our DFT code's match a calculation with all the electrons."}, "notes": ["Sites are numbered by element in the order of the structure's list, and are given only where an element's atoms differ by 0.05 e or more.", "A Bader charge is not an oxidation state: in a salt it's usually smaller, and in an alloy it also counts how the atoms share the space.", "Our own script averages the atoms' charges, and gives any maximum of the density on a bond between two like atoms of a non-metal or metalloid to those atoms.", "Electrons between the atoms, as in an electride, count as an atom's unless the density has a maximum there."], "values": {"mean_charges_e": {"Y": 1.75, "Ge": -2.14, "Se": -1.56, "S": -1.65}, "charges_of_unlike_sites_e": {"S1": -1.69, "S2": -1.61}, "mean_basin_volumes_Å3": {"Y": 15.7, "Ge": 33.1, "Se": 31.2, "S": 28.5}}, "structure": {"cell": {"a": 6.936, "b": 4.022, "c": 7, "beta": 109.43}, "sites": [["Y", "2m", 0.2581, 0, 0.763], ["Y", "2n", 0.2506, 0.5, 0.2429], ["Ge", "1a", 0, 0, 0], ["Se", "1f", 0, 0.5, 0.5], ["S", "1e", 0.5, 0.5, 0], ["S", "1g", 0.5, 0, 0.5]], "relaxed_in": "r²SCAN", "starting_structure": "a calculated one from the Alexandria database"}, "ground_state": {"method": "r²SCAN", "program": "our DFT code", "energy_above_hull_meV_per_atom": 19, "magnetic_order": "none"}, "run_times": {"this_property": ["Our DFT code, r²SCAN single point with Bader charges (8 atoms, 432 k-points): 13 s on 16 vCPUs (AMD EPYC)."]}}